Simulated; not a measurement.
{"formula": "TaMo2O8", "space_group": "Cm", "property": "magnetic ordering temperature, exchange couplings and magnons", "method": {"name": "r²SCAN+U (U = 2.7 eV on Mo) fit to collinear orders' energies, with a classical Monte Carlo", "program": "The DFT code and UppASD 6.0.2", "known_error": "On oxides and fluorides with a U it was mostly too low, and came within a quarter of the measured ordering temperature for 7 of 9 in our first test but only 1 of 11 in a second, where it gave 0.1 to 2 times the measured one, and it was far too high for a ferromagnetic iodide."}, "notes": ["The couplings are from the energies of collinear orders, with the relaxed crystal held. 10 runs were made, in cells of up to 22 atoms. The k-meshes have 24 to 36 points.", "They are fitted to E = −Σ J e·e over pairs of unit vectors, so a positive J favours parallel spins. There are 5 couplings, out to 8.7 Å, which take in those of longer bonds. They have as many terms as there are energies, so nothing tests the fit.", "The magnons are from linear spin-wave theory without anisotropy.", "The Curie–Weiss temperature is much rougher than an ordering temperature, and can have the wrong sign where couplings compete.", "A coupling's neighbours are the number of such pairs that an atom of its first site has, on average.", "With the same couplings, quantum spins S would have mean-field and Curie–Weiss temperatures (S + 1)/S times as large as these classical ones.", "With a U the couplings and magnons may still be too strong. Classical spins order too low, which can hide that in the temperature.", "An element's sites are numbered as they come in the structure.", "The values leave out spin–orbit coupling.", "The remaining notes are on the crystal's structure and ground state.", "The gap in r²SCAN+U may be too narrow, but a U on Mo or W can also open a gap in a crystal that is really a metal.", "r²SCAN+U can choose the wrong magnetic order, or give one to a crystal that really has none.", "A U can give moments to a compound with one d electron that really has none, as it does the metal SrVO₃, and VO₂, whose ions really pair."], "caution": "Some of these results are doubtful; see the notes after them.", "structure": {"cell": {"a": 9.422, "b": 5.897, "c": 6.394, "beta": 96.23}, "sites": [["Ta", "2a", 0, 0, 0], ["Mo", "2a", 0.3616, 0, 0.3067], ["Mo", "2a", 0.6281, 0, 0.7107], ["O", "2a", 0.175, 0, 0.2405], ["O", "2a", 0.4055, 0, 0.5824], ["O", "2a", 0.6747, 0, 0.4629], ["O", "2a", 0.8196, 0, 0.8571], ["O", "4b", 0.0837, 0.2287, 0.8494], ["O", "4b", 0.4308, 0.2475, 0.1986]], "relaxed_in": "r²SCAN+U (U = 2.7 eV on Mo)", "starting_structure": "a calculated one from the Alexandria database"}, "values": {"neel_temperature_K": 24, "mean_field_temperature_K": 51, "curie_weiss_temperature_K": -51, "model_keeps_the_order": true, "magnon_bandwidth_meV": 27, "fastest_magnon_speed_km_per_s": 19, "slowest_magnon_speed_km_per_s": 1.3, "mean_spins_with_what_they_induce_μB": {"Mo2": 1.0}, "chief_couplings": [{"pair": "Mo2–Mo2", "distance_Å": 5.56, "neighbours": 4, "spins": "opposed", "J_meV": -3.26}, {"pair": "Mo2–Mo2", "distance_Å": 5.9, "neighbours": 2, "spins": "parallel", "J_meV": 0.1}, {"pair": "Mo2–Mo2", "distance_Å": 6.39, "neighbours": 2, "spins": "parallel", "J_meV": -0.01}, {"pair": "Mo2–Mo2", "distance_Å": 8.08, "neighbours": 4, "spins": "opposed", "J_meV": -0.04}, {"pair": "Mo2–Mo2", "distance_Å": 8.7, "neighbours": 4, "spins": "parallel", "J_meV": -0.02}]}, "ground_state": {"method": "r²SCAN+U", "program": "dft", "energy_above_hull_meV_per_atom": 44, "magnetic_order": "antiferromagnetic"}, "notes_on_the_results": {"notes": ["All of one atom's couplings add up to: Mo2 +13.3 meV. In such a sum each counts as positive where it favours this order. In the model, parallel spins lie 13 meV per spin above this order, with the structure held.", "In the model this order is stable against every small turn, so no spiral, canting or other order lies lower.", "In one direction its order has next to no stiffness, since its layers or chains are hardly coupled or since couplings cancel, and a lone layer or chain of such spins never quite orders. So the Monte Carlo's figure is only an estimate: the temperature at which the order spreads across the finite sample that was simulated, or across one of its layers. Whether and where the real crystal orders would depend on its anisotropy and on quantum fluctuations, which are left out."]}, "run_times": {"this_property": ["r²SCAN+U single point, 4 runs (22 atoms, spin-polarised): from 29 s (24 k-points) to 43 s (30 k-points) on 4 vCPUs (AMD EPYC), summing to 2.4 min.", "r²SCAN+U single point, 6 runs (22 atoms, spin-polarised): from 16 s to 22 s (both of those: 24 k-points) on 16 vCPUs (AMD EPYC), summing to 1.9 min.", "UppASD, classical Heisenberg Monte Carlo temperature scan with the model's ground state and spin waves (2 spins and 16 couplings per cell, supercells of some thousands of spins): 50 s on 16 vCPUs (AMD EPYC).", "Together these used 54 vCPU-minutes."]}}